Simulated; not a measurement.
{"formula": "CdZnSe2", "space_group": "R3m", "property": "point defect", "of": {"defect": "F on Se's site", "site": ["Se", "3a", 0, 0, 0.6161]}, "method": {"name": "HSE06 supercell at one k-point, with the atoms held where r²SCAN+rVV10 left them after a search in PBEsol, and corrected for its size", "program": "VASP 6.6.1, with our DFT code for the band gap and the permittivities, and pydefect 0.10.1 for the correction"}, "notes": ["Charges from +1 to −1 were calculated, in a supercell of 48 atoms whose images lie 11.0 Å apart. There, at one mean-value k-point, away from Γ, VASP relaxed 13 defect structures with PBEsol, and then, with r²SCAN+rVV10, the best at each charge that the defect held. A relaxation stops, often at its first step in the second functional, once it is predicted to gain under 4 meV more in the first or 8 meV in the second, and that gain is counted. One that runs out of steps may have up to 50 meV left. The size correction (after Kumagai and Oba) uses a static permittivity of 9.6 to 10.0 by axis. Of two sites it is on the one that is lowest at a charge of +1, by 0.28 eV in PBEsol. Its other charges were started only there, and on another site its levels may differ.", "Only the nearest neighbours are listed, so longer bonds may be left out.", "The remaining notes are on the crystal's structure and ground state.", "The gap in r²SCAN+rVV10 is typically 20 to 30% too narrow, by our tests."], "caution": "Some of these results are doubtful; see the notes after them.", "structure": {"cell": {"a": 4.135, "c": 20.51}, "sites": [["Cd", "3a", 0, 0, 0], ["Zn", "3a", 0, 0, 0.4974], ["Se", "3a", 0, 0, 0.1282], ["Se", "3a", 0, 0, 0.6161]], "relaxed_in": "r²SCAN+rVV10", "starting_structure": "a calculated one from the Materials Project"}, "values": {"host_band_gap_eV": 1.73, "stable_charges": [1, -1], "further_charges_may_be_stable": true, "transition_levels": [{"charges": "+1/-1", "above_valence_band_eV": 1.62, "below_conduction_band_eV": 0.11}]}, "ground_state": {"method": "r²SCAN+rVV10", "program": "our DFT code", "energy_above_hull_meV_per_atom": 27, "magnetic_order": "none"}, "notes_on_the_results": {"notes": ["VASP then ran HSE06 on three of the defect's structures and on the perfect cell, with the atoms held. Those are the states that were stable in r²SCAN or might become so, and the hybrid hasn't tested any other charge. The valence-band top is the perfect cell's highest level, moved by r²SCAN's step from its k-point to the true top, and the gap of 1.7 eV is HSE06's by our DFT code.", "As the Fermi level rises through the gap, the defect's charge goes from +1 to −1. (+1/−1) lies 1.62 eV above the valence-band top and 0.11 eV below the conduction-band bottom. It takes more than one electron at once, but there the charge 0 lies 0.09 eV higher by a hydrogen-like estimate, so near that a negative U isn't shown.", "Counting from the valence-band top, the study from r²SCAN+rVV10's energies, in the same gap, has (+1/−1) at 1.39 eV.", "At a charge of +1, it has 3 Cd at 2.31 Å, where Se had 1 Zn at 2.43 Å and 3 Cd at 2.60 Å (of which 1 Zn is now 3.72 Å away), and lies 0.7 Å off the site. At a charge of −1, it has 1 Zn at 1.92 Å and 3 Cd at 2.52 to 2.63 Å, where Se had 1 Zn at 2.43 Å and 3 Cd at 2.60 Å, and lies 0.9 Å off the site, and 3 Cd atoms have moved 0.7 Å towards the defect's site.", "The level (+1/−1) lies so near the conduction-band bottom that the charge −1 may not be stable.", "The remaining notes are on the crystal's structure and ground state.", "Another structure of this formula, one built by analogy in space group I-42d, lies 23 meV per atom below the crystal."], "on_the_method": {"known_error": "Twenty donors' levels were 0.13 eV from measured ones on average, but the eight deeper than 0.1 eV were 0.3 off and the worst 1.2."}}, "run_times": {"this_property": ["Our DFT code, r²SCAN single point, 2 runs (4 atoms): 5 s (108 k-points) and 7 s (392 k-points) on 4 vCPUs (AMD EPYC).", "Our DFT code, r²SCAN single point with band energies, 2 runs (4 atoms, 108 k-points): 4 s (bands at 3 k-points) and 7 s (bands at 68 k-points) on 4 vCPUs (AMD EPYC).", "Our DFT code, HSE06 single point (4 atoms, 196 k-points): 29 s on 16 vCPUs (Intel Xeon).", "Our DFT code, r²SCAN single point with band energies (4 atoms, 196 k-points, bands at 4 k-points): 8 s on 4 vCPUs (Intel Xeon).", "Our DFT code, r²SCAN DFPT Γ-point phonons, permittivity and Born charges with their ground state (4 atoms, 256 k-points, 864-point k-mesh for the density and further k-points of its own for the field's response): 17 s on 16 vCPUs (AMD EPYC).", "pydefect, finite-size charge corrections, 13 runs: 2 to 3 s each on 4 vCPUs (AMD EPYC), summing to 27 s.", "Its runs, timed or not, include those on the perfect crystal, and the semilocal search for the defect's structures."]}}